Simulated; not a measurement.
{"formula": "Ti6IrSn2", "space_group": "P-62m", "property": "magnetic ground state among collinear orders", "method": {"name": "r²SCAN", "program": "dft", "known_error": "On metals with no moment on V to Ni or in an f shell in our tests, it told rightly whether a magnet has a net moment or is an antiferromagnet in 4 of 7, gave moments to 7 of 18 that have no magnetic order, and made weak magnets' moments several times too large. Its competing phases and elements may have used any of our builds. Put on one zero, their energies agreed within 0.13 meV per atom in nine of ten, but about one magnetic run in fifty ended in another state."}, "notes": ["The moments are spins alone, and a site's is that within a sphere whose radius is about 0.4 of its atom's shortest bond.", "A label such as Ti1 counts that element's sites, in the structure's order.", "The values with spin–orbit coupling rest on a further run, with no atom moved and the spins started along c. All the others leave it out."], "caution": "Some of these results are doubtful; see the notes after them.", "structure": {"cell": {"a": 7.613, "c": 3.254}, "sites": [["Ti", "3f", 0.3872, 0, 0], ["Ti", "3g", 0.7459, 0, 0.5], ["Ir", "1a", 0, 0, 0], ["Sn", "2d", "1/3", "2/3", 0.5]], "relaxed_in": "r²SCAN", "starting_structure": "a calculated one from the Alexandria database"}, "values": {"magnetic_order": "antiferromagnetic", "kind_of_order_is_decided_in_this_method": true, "net_moment_μB_per_formula_unit": 0.0, "site_moments_μB": {"Ti1": [0.96, -0.96, 0.68, -0.68]}, "with_spin_orbit": {"sizes_of_spin_moments_μB": {"Ti": {"from": 0.01, "to": 0.96}}}, "without_it_on_the_same_k_points": {"sizes_of_spin_moments_μB": {"Ti": {"from": 0.0, "to": 0.96}}}, "list_of_orders": [{"order": "the ground state's order (spins opposed in all of the Ti1–Ti1 pairs at 3.23 Å)", "energy_meV_per_magnetic_atom": -31}, {"order": "no moments", "energy_meV_per_magnetic_atom": 0}]}, "ground_state": {"method": "r²SCAN", "program": "dft", "energy_above_hull_meV_per_atom": 37}, "notes_on_the_results": {"notes": ["By their coarse meshes of k-points, the list's energies can be several meV off.", "Spins are opposed in all of the Ti1–Ti1 pairs at 3.25 Å and in 2/3 at 4.09 Å. Only some starts reach its moments, and DFT often gives such a metal moments that the real one lacks, so this one's may not be real.", "This is the lowest state found from ten collinear starts. The list's distances and energies, per magnetic atom, are from rougher runs with fewer k-points, on the structure relaxed from parallel spins. With the two compared states relaxed and with the full k-points, this state lies 34 meV per magnetic atom below the state without moments. The atoms that count as magnetic here are half of the Ti.", "In its magnetic order, a distortion shifts atoms by up to 0.01 Å, which is averaged out in the structure that is given."]}}